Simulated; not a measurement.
{"formula": "RhSnSbO6", "space_group": "P4_2nm", "property": "Mössbauer parameters", "of": {"nucleus": "119Sn"}, "method": {"name": "r²SCAN", "program": "dft", "known_error": "In our tests its isomer shifts missed 27 measured ones by 0.12 mm/s on average, and its splittings were typically a quarter off, and too large for tin(II)."}, "notes": ["The parameters are for atoms at rest. Velocities are for the γ ray of 23.87 keV. The splitting has the sign of eQVzz, for the excited level's tabulated quadrupole moment Q of −132 mb (Stone, IAEA, INDC(NDS)-0833, 2021).", "The isomer shift is against CaSnO₃ or SnO₂, from the density at the nucleus by a straight line that is fitted to the measured shifts of 27 sites. How well it ranks similar crystals hasn't been tested.", "Spin–orbit coupling is left out, which can move the gradients at and beside Sn and Sb. In our tests it moved some heavy elements' by next to nothing, and Bi's in Bi₂Se₃ by over half.", "Where the asymmetry is near 1, the signs and Vzz's axis say little.", "The remaining notes are on the crystal's structure and ground state.", "In our tests on compounds of Rh, Ir, Pd, Pt or Au with oxygen or a halogen, the gap in r²SCAN was typically 30 to 50% narrower than HSE06's, which may itself be too wide."], "structure": {"cell": {"a": 4.673, "c": 9.451}, "sites": [["Rh", "2a", 0, 0, 0], ["Sn", "2a", 0, 0, 0.3331], ["Sb", "2a", 0, 0, 0.6657], ["O", "4c", 0.1891, 0.1891, 0.8299], ["O", "4c", 0.193, 0.193, 0.5037], ["O", "4c", 0.1972, 0.1972, 0.1659]], "relaxed_in": "r²SCAN", "starting_structure": "a calculated one from the Alexandria database"}, "values": {"sites": {"Sn": {"isomer_shift_mm_per_s": 0.13, "quadrupole_splitting_mm_per_s": -0.51, "Vzz_1e21_V_per_m2": 5.36, "asymmetry": 0.95, "Vzz_axis": "at right angles to c"}}}, "ground_state": {"method": "r²SCAN", "program": "dft", "energy_above_hull_meV_per_atom": 2, "magnetic_order": "none"}, "notes_on_the_results": {"notes": ["By Löwdin's projections, Sn's valence shell holds 0.82 s and 1.44 p electrons, of which the p orbital along the axis of Vzz holds 0.46 electrons, and the two across it 0.49 each on average. These counts move charge from anions to cations, so they compare only between sites with like neighbours, and to about 0.03 electron. In our tests an imbalance of under 0.2 electron followed the gradient poorly. In a few test crystals an s electron was worth about +3.6 mm/s of shift, and a p electron −0.4."]}, "run_times": {"this_property": ["r²SCAN single point with electric field gradients (18 atoms, 192 k-points): 19 s on 4 vCPUs (AMD EPYC).", "r²SCAN single point (18 atoms, 192 k-points): 26 s on 4 vCPUs (AMD EPYC).", "Together these used 3.0 vCPU-minutes."]}}